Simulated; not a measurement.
{"formula": "Ag2BiAsS4", "space_group": "Imma", "property": "electric field gradients and quadrupole couplings", "method": {"name": "r²SCAN", "program": "dft", "known_error": "In our tests on 74 crystals, 83 quadrupole couplings of various elements lay typically 10% from the measured ones, and within 25% four times in five, though small ones can be far off."}, "notes": ["The gradients are for atoms at rest. Vzz is the tensor's principal value of largest size. A coupling is the size of eQVzz/h, for the isotope's tabulated quadrupole moment Q (Stone, IAEA, INDC(NDS)-0833, 2021, and for Bi arXiv:2503.19488). A site's number counts its element's sites in the structure's order. The gradients are calculated with harder PAW data than usual, which can change the gradients at elements other than Bi by about a tenth.", "Spin–orbit coupling is left out, which can move the gradients at and beside Bi. In our tests it moved some heavy elements' by next to nothing, and Bi's in Bi₂Se₃ by over half.", "The remaining notes are on the crystal's structure and ground state.", "r²SCAN puts Cu's and Ag's filled d levels too high, so such a compound's gap is typically 0.6 to 1.1 eV too narrow, and can close."], "values": {"sites": {"Ag1": {"Vzz_1e21_V_per_m2": -1.29, "asymmetry": 0.44}, "Ag2": {"Vzz_1e21_V_per_m2": 1.15, "asymmetry": 0.04}, "Bi": {"Vzz_1e21_V_per_m2": -3.53, "asymmetry": 0.26, "Vzz_axis": "at 50° to its shortest bond (to S)", "isotope": "209Bi", "quadrupole_coupling_size_MHz": 36.0, "highest_NQR_line_MHz": 5.97}, "As": {"Vzz_1e21_V_per_m2": 0.159, "asymmetry": 0.56, "isotope": "75As", "quadrupole_coupling_size_MHz": 1.2, "highest_NQR_line_MHz": 0.63}, "S1": {"Vzz_1e21_V_per_m2": -3.35, "asymmetry": 0.09, "isotope": "33S", "quadrupole_coupling_size_MHz": 5.63, "highest_NQR_line_MHz": 2.82}, "S2": {"Vzz_1e21_V_per_m2": 3.54, "asymmetry": 0.13, "isotope": "33S", "quadrupole_coupling_size_MHz": 5.94, "highest_NQR_line_MHz": 2.98}}}, "structure": {"cell": {"a": 7.645, "b": 7.909, "c": 10.963}, "sites": [["Ag", "4a", 0, 0, 0], ["Ag", "4c", 0.25, 0.25, 0.25], ["Bi", "4b", 0, 0, 0.5], ["As", "4d", 0.25, 0.25, 0.75], ["S", "8h", 0, 0.0174, 0.7546], ["S", "8i", 0.2416, 0.25, 0.9922]], "relaxed_in": "r²SCAN", "starting_structure": "a calculated one from the Alexandria database"}, "ground_state": {"method": "r²SCAN", "program": "dft", "energy_above_hull_meV_per_atom": 91, "magnetic_order": "none"}, "notes_on_the_results": {"notes": ["By Löwdin's projections, Bi's p orbital along the axis of Vzz holds 0.74 electrons, and the two across it 0.73 each on average. These counts move charge from anions to cations, so they compare only between sites with like neighbours, and to about 0.03 electron. In our tests an imbalance of under 0.2 electron followed the gradient poorly."]}, "run_times": {"this_property": ["r²SCAN single point with electric field gradients (16 atoms, 5×5×5 k-mesh, 800 eV cutoff): 50 s on 4 vCPUs (AMD EPYC).", "r²SCAN single point (16 atoms, 5×5×5 k-mesh): 29 s on 4 vCPUs (AMD EPYC).", "Together these used 5.3 vCPU-minutes."]}}